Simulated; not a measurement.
{"formula": "CdGeN2", "space_group": "Pna2_1", "property": "electric field gradients and quadrupole couplings", "method": {"name": "r²SCAN", "program": "dft", "known_error": "In our tests on 74 crystals, 83 quadrupole couplings of various elements lay typically 10% from the measured ones, and within 25% four times in five, though small ones can be far off."}, "notes": ["The gradients are for atoms at rest. Vzz is the tensor's principal value of largest size. A coupling is the size of eQVzz/h, for the isotope's tabulated quadrupole moment Q (Stone, IAEA, INDC(NDS)-0833, 2021). A site's number counts its element's sites in the structure's order.", "The remaining notes are on the crystal's structure and ground state.", "The gap in r²SCAN is typically 20 to 30% too narrow, by our tests."], "caution": "Some of these results are doubtful; see the notes after them.", "structure": {"cell": {"a": 5.613, "b": 6.892, "c": 5.426}, "sites": [["Cd", "4a", 0.0788, 0.1237, 0], ["Ge", "4a", 0.0662, 0.6254, 0.0033], ["N", "4a", 0.0476, 0.5927, 0.3435], ["N", "4a", 0.1142, 0.1576, 0.4152]], "relaxed_in": "r²SCAN", "starting_structure": "a calculated one from the Materials Project"}, "values": {"sites": {"Cd": {"Vzz_1e21_V_per_m2": -4.63, "asymmetry": 0.88}, "Ge": {"Vzz_1e21_V_per_m2": 0.93, "asymmetry": 0.3, "isotope": "73Ge", "quadrupole_coupling_size_MHz": 4.43, "highest_NQR_line_MHz": 0.732}, "N1": {"Vzz_1e21_V_per_m2": -3.68, "asymmetry": 0.97, "isotope": "14N", "quadrupole_coupling_size_MHz": 1.82, "highest_NQR_line_MHz": 1.81}, "N2": {"Vzz_1e21_V_per_m2": 3.25, "asymmetry": 0.91, "Vzz_axis": "at 24° to its shortest bond (to Ge)", "isotope": "14N", "quadrupole_coupling_size_MHz": 1.61, "highest_NQR_line_MHz": 1.57}}}, "ground_state": {"method": "r²SCAN", "program": "dft", "energy_above_hull_meV_per_atom": 0, "magnetic_order": "none"}, "notes_on_the_results": {"notes": ["By Löwdin's projections, N1's p orbital along the axis of Vzz holds 1.66 electrons, and the two across it 1.45 each on average; N2's p orbital along the axis of Vzz holds 1.36 electrons, and the two across it 1.60 each on average. These counts move charge from anions to cations, so they compare only between sites with like neighbours, and to about 0.03 electron. They can explain a change of tens of percent in a gradient, but no smaller one.", "Where the asymmetry is near 1, Vzz's sign and axis say little."]}, "run_times": {"this_property": ["r²SCAN single point with electric field gradients (16 atoms, 200 k-points): 42 s on 4 vCPUs (Intel Xeon).", "r²SCAN single point (16 atoms, 200 k-points): 65 s on 4 vCPUs (Intel Xeon).", "Together these used 7.1 vCPU-minutes."]}}